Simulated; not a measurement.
{"formula": "CsAl(SeO4)2", "space_group": "P-3", "property": "electric field gradients and quadrupole couplings", "method": {"name": "r²SCAN", "program": "dft", "known_error": "In our tests on 74 crystals, 83 quadrupole couplings of various elements lay typically 10% from the measured ones, and within 25% four times in five, though small ones can be far off."}, "notes": ["The gradients are for atoms at rest. Vzz is the tensor's principal value of largest size. A coupling is the size of eQVzz/h, for the isotope's tabulated quadrupole moment Q (Stone, IAEA, INDC(NDS)-0833, 2021). A site's number counts its element's sites in the structure's order.", "The remaining notes are on the crystal's structure and ground state.", "The gap in r²SCAN is typically 20 to 30% too narrow, by our tests."], "values": {"sites": {"Cs": {"Vzz_1e21_V_per_m2": 5.56, "asymmetry": 0.0, "isotope": "133Cs", "quadrupole_coupling_size_MHz": 0.461, "highest_NQR_line_MHz": 0.099}, "Al": {"Vzz_1e21_V_per_m2": -0.025, "asymmetry": 0.0, "Vzz_axis": "along c", "isotope": "27Al", "quadrupole_coupling_size_MHz": 0.09, "highest_NQR_line_MHz": 0.027}, "Se": {"Vzz_1e21_V_per_m2": -7.06, "asymmetry": 0.0}, "O1": {"Vzz_1e21_V_per_m2": 18.0, "asymmetry": 0.0, "isotope": "17O", "quadrupole_coupling_size_MHz": 11.1, "highest_NQR_line_MHz": 3.34}, "O2": {"Vzz_1e21_V_per_m2": 17.8, "asymmetry": 0.18, "isotope": "17O", "quadrupole_coupling_size_MHz": 11.0, "highest_NQR_line_MHz": 3.28}}}, "structure": {"cell": {"a": 4.942, "c": 9.059}, "sites": [["Cs", "1a", 0, 0, 0], ["Al", "1b", 0, 0, 0.5], ["Se", "2d", "1/3", "2/3", 0.3186], ["O", "2d", "1/3", "2/3", 0.14], ["O", "6g", 0.0435, 0.3285, 0.3763]], "relaxed_in": "r²SCAN", "starting_structure": "a calculated one, made by putting other elements into a structure from the Materials Project or the Crystallography Open Database and relaxing it with the learned potential PET-OMat"}, "ground_state": {"method": "r²SCAN", "program": "dft", "energy_above_hull_meV_per_atom": 0, "magnetic_order": "none"}, "notes_on_the_results": {"notes": ["By Löwdin's projections, Al's p orbital along the axis of Vzz holds 0.42 electrons, and the two across it 0.41 each on average. These counts move charge from anions to cations, so they compare only between sites with like neighbours, and to about 0.03 electron. In our tests an imbalance of under 0.2 electron followed the gradient poorly."]}, "run_times": {"this_property": ["r²SCAN single point with electric field gradients (12 atoms, 243 k-points): 19 s on 4 vCPUs (Intel Xeon).", "r²SCAN single point (12 atoms, 243 k-points): 20 s on 4 vCPUs (Intel Xeon).", "Together these used 2.6 vCPU-minutes."]}}